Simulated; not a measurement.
{"formula": "Na3POS3", "space_group": "Cmc2_1", "property": "second-order optical susceptibility", "method": {"name": "r²SCAN perturbation theory to third order, for the electrons at low frequency with the ions held", "program": "The DFT code, with our own scripts for the figures over directions", "known_error": "In our tests on 17 crystals with gaps over 1.5 eV in r²SCAN, a main entry was typically 15% from the one measured with infrared light and at worst 3 times it, in NaNO₂, and small entries were far rougher."}, "notes": ["The response has local fields but no excitons, and keeps r²SCAN's own gap, which is about 3.4 eV on its k-mesh, though a mesh can miss the band edges.", "d is half of χ⁽²⁾, in Voigt's notation with x, y and z along a, b and c. Symmetry, and Kleinman's at low frequency, gives the entries that aren't listed, and all change sign in the inverted crystal.", "A powder's d is Kurtz and Perry's root mean square over orientations, which ignores phase matching. The largest d is a size, without its sign.", "The remaining notes are on the crystal's structure and ground state.", "The gap in r²SCAN is typically 20 to 30% too narrow, by our tests."], "values": {"powder_d_pm_per_V": 1.94, "largest_d_with_pump_and_harmonic_polarised_alike_pm_per_V": 2.92, "light_polarised_for_that_d": "at θ = 56° from z and φ = 0° from x", "d_pm_per_V": {"d31": 2.64, "d32": 1.27, "d33": -0.73}, "refractive_indices_for_light_polarised": {"along a": 1.874, "along b": 1.858, "along c": 1.71}, "miller_ratio_pm_per_V": 0.16}, "structure": {"cell": {"a": 9.51, "b": 11.568, "c": 5.89}, "sites": [["Na", "4a", 0, 0.1293, 0], ["Na", "8b", 0.202, 0.3825, 0.0459], ["P", "4a", 0, 0.2942, 0.4355], ["O", "4a", 0, 0.3033, 0.1765], ["S", "4a", 0, 0.1199, 0.5208], ["S", "8b", 0.1792, 0.3674, 0.5626]], "relaxed_in": "r²SCAN", "starting_structure": "a measured one from the Crystallography Open Database"}, "ground_state": {"method": "r²SCAN", "program": "dft", "energy_above_hull_meV_per_atom": 0, "magnetic_order": "none"}, "notes_on_the_results": {"notes": ["Miller's ratio is the powder's d over the cube of the mean linear susceptibility. The run bounds its own numerical error at 0.01 pm/V in an entry of d."]}, "run_times": {"this_property": ["r²SCAN DFPT Raman tensors and χ⁽²⁾ with their ground state (16 atoms, 3×3×3 k-mesh, 96-point k-mesh for the density and further k-points of its own for the field's response): 71 s on 16 vCPUs (Intel Xeon)."]}}